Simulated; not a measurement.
{"formula": "Cu3ZnCr8Se16", "space_group": "R3m", "property": "electric field gradients and quadrupole couplings", "method": {"name": "r²SCAN", "program": "dft", "known_error": "In our tests on 74 crystals, none a known magnet or with a U, 83 quadrupole couplings lay typically 10% from the measured ones, but small ones can be far off, and in four salts with nearly degenerate d orbitals Fe's Mössbauer splittings were mostly 1.6 to 3 times too large."}, "notes": ["The gradients are those of the magnetic state, whose order, uneven filling of the orbitals or slight distortion can give a site a gradient or an asymmetry that the structure's symmetry forbids. An NQR line leaves out the hyperfine field of that order, which would split it.", "The remaining notes are on the crystal's structure and ground state.", "Without a U, r²SCAN can turn an insulating sulfide or selenide with moments into a metal, as r²SCAN did GaV₄S₈ in our tests, though most such metals had no gap in HSE06 either.", "r²SCAN can give a metal moments that are too large, or that the real one lacks, and can choose the wrong order."], "caution": "Some of these results are doubtful; see the notes after them.", "values": {"sites": null}, "structure": {"cell": {"a": 7.37, "c": 36.041}, "sites": [["Cu", "3a", 0, 0, 0], ["Cu", "3a", 0, 0, 0.1249], ["Cu", "3a", 0, 0, 0.5], ["Zn", "3a", 0, 0, 0.6249], ["Cr", "3a", 0, 0, 0.3134], ["Cr", "3a", 0, 0, 0.8121], ["Cr", "9b", 0.1654, 0.8346, 0.8949], ["Cr", "9b", 0.1657, 0.8343, 0.3964], ["Se", "3a", 0, 0, 0.1907], ["Se", "3a", 0, 0, 0.4341], ["Se", "3a", 0, 0, 0.6924], ["Se", "3a", 0, 0, 0.9336], ["Se", "9b", 0.1542, 0.8458, 0.269], ["Se", "9b", 0.1574, 0.8426, 0.7696], ["Se", "9b", 0.1762, 0.8238, 0.0223], ["Se", "9b", 0.1763, 0.8237, 0.5215]], "relaxed_in": "r²SCAN", "starting_structure": "a calculated one from the Materials Project"}, "ground_state": {"method": "r²SCAN", "program": "dft", "energy_above_hull_meV_per_atom": 3, "magnetic_order": "ferromagnetic"}, "notes_on_the_results": {"notes": ["The gradients are for atoms at rest. Vzz is the tensor's principal value of largest size, in 10²¹ V/m², and η its asymmetry. C_Q is the size of eQVzz/h, for ⁶³Cu, which has spin 3/2 and Q = −220 mb (Stone, IAEA, INDC(NDS)-0833, 2021). A site's number counts its element's sites in the structure's order. None is given as a value, since a gradient at Cu didn't settle.", "The gradient at Cu1 didn't settle, since its Vzz of about −0.49 changes by 0.13 on a coarser mesh of k-points.", "At Cu2, Vzz = +0.176 along c (towards a neighbouring Se) and η = 0, so ⁶³Cu has C_Q = 0.937 MHz and its NQR line at 0.469 MHz. A coarser mesh of k-points changes it by 11%.", "At Cu3, Vzz = +0.47 along c (towards a neighbouring Se) and η = 0, so ⁶³Cu has C_Q = 2.52 MHz and its NQR line at 1.26 MHz. A coarser mesh of k-points changes it by 20%.", "By Löwdin's projections, Cu2's d orbitals hold 9.70 electrons, and dxy + dx²−y² − (dxz + dyz)/2 − dz² is +0.01, with z along the axis of Vzz; Cu3's d orbitals hold 9.71 electrons, and dxy + dx²−y² − (dxz + dyz)/2 − dz² is +0.01, with z along the axis of Vzz. These counts move charge from anions to cations, so they compare only between sites with like neighbours, and to about 0.03 electron. A positive imbalance makes Vzz more positive, but uneven p orbitals, which aren't counted, often outweigh it.", "Vzz at other sites: Zn +0.12, Cr1 −0.52, Cr2 −0.18, Cr3 −0.43, Cr4 −0.44, Se1 +3.35, Se2 +2.80, Se3 +5.92, Se4 +2.26, Se5 +5.90, Se6 +2.74, Se7 +2.53, Se8 +2.24 (with η = 0.83, so of unsure sign). Vzz at Cr2 is unsure, since it changes much with the k-points.", "At another element's site that isn't called unsure, a coarser mesh of k-points may change the gradient by up to a quarter, or by 0.04 × 10²¹ V/m² where it is small.", "The remaining notes are on the crystal's structure and ground state.", "The ground state's Fermi level lies about 0.5 eV below a gap of about 0.5 eV, with 3 holes between them for every 28 atoms."]}, "run_times": {"this_property": ["r²SCAN single point with electric field gradients, 2 runs (28 atoms, spin-polarised): 2.4 min (108 k-points) and 3.3 min (196 k-points) on 16 vCPUs (AMD EPYC).", "r²SCAN single point (28 atoms, 196 k-points, spin-polarised): 4.4 min on 16 vCPUs (AMD EPYC).", "Together these used 2.7 vCPU-hours."]}}